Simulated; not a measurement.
{"formula": "ZrV4B2", "space_group": "Cmmm", "property": "relaxed structure and formation energy", "method": {"name": "r²SCAN", "program": "dft", "known_error": "On magnetic metals in our tests, it missed measured formation enthalpies by 0.08 eV per atom and volumes by 2% on average. Its competing phases and elements may have used any of our builds. Put on one zero, their energies agreed within 0.13 meV per atom in nine of ten, but about one magnetic run in fifty ended in another state."}, "notes": ["A learned potential took the relaxation's first steps, and DFT finished it. No distortion of lower symmetry was looked for, except any that an order of spins or orbitals brings, so the crystal may be unstable against one.", "The hull is built from a list of measured and predicted phases of these elements, in the same method. Most of those were relaxed by a learned potential and then loosely by DFT, which in a few left the potential's cell as it was.", "In our tests the cohesive energies of 22 transition metals missed by 0.4 eV per atom on average, and a compound carries its elements' errors in proportion.", "The states at the Fermi level are averaged over about 0.1 eV.", "A label such as V1 counts that element's sites, in the structure's order.", "The formation energy is relative to ω-Zr (lower in r²SCAN than its usual form), bcc V and α-rhombohedral B.", "Our list of phases has no other structure of this formula, so none was compared."], "caution": "Some of these results are doubtful; see the notes after them.", "structure": {"cell": {"a": 3.443, "b": 14.488, "c": 3.409}, "sites": [["Zr", "2a", 0, 0, 0], ["V", "4i", 0, 0.3287, 0], ["V", "4j", 0, 0.1705, 0.5], ["B", "4j", 0, 0.4386, 0.5]], "relaxed_in": "r²SCAN", "before_relaxation": {"source": "a calculated one from the Alexandria database", "space_group": "Cmmm", "cell": {"a": 3.44, "b": 14.494, "c": 3.436}, "sites": [["Zr", "2a", 0, 0, 0], ["V", "4i", 0, 0.329, 0], ["V", "4j", 0, 0.1704, 0.5], ["B", "4j", 0, 0.4385, 0.5]]}}, "values": {"formation_energy_eV_per_atom": -0.479, "energy_above_hull_meV_per_atom": 90, "cohesive_energy_eV_per_atom": 5.73, "band_gap_eV": 0.0, "states_at_fermi_level_per_eV_per_atom": 0.51, "unenhanced_sommerfeld_coefficient_mJ_per_K2_per_mol_of_atoms": 1.21, "density_g_per_cm3": 6.18, "volume_Å3_per_atom": 12.15, "magnetic_order": "antiferromagnetic", "kind_of_order_is_decided_in_this_method": false, "net_moment_μB_per_formula_unit": 0.0, "dimensions_of_bonding": 3, "is_polar": false, "nearest_neighbours_Å": {"B–B": 1.78, "V–B": 2.33, "Zr–B": 2.58}, "neighbours": {"Zr": "8 B at 2.58 Å, 8 V (4 at 3.00 and 4 at 3.02 Å) and 4 Zr (2 at 3.41 and 2 at 3.44 Å)", "V1": "2 B at 2.33 Å, 8 V (4 at 2.42 and 4 at 2.86 Å) and 2 Zr at 3.02 Å", "V2": "2 B at 2.34 Å, 8 V (4 at 2.42, 2 at 2.86 and 2 at 2.88 Å) and 2 Zr at 3.00 Å", "B": "1 B at 1.78 Å, 4 V (2 at 2.33 and 2 at 2.34 Å) and 4 Zr at 2.58 Å"}, "lowest_mixture_of_other_formulas": [{"formula": "V3B2", "space_group": "P4/mbm", "share_of_atoms": 0.714, "formation_energy_eV_per_atom": -0.796, "structure_is_from": "the Materials Project"}, {"formula": "V", "share_of_atoms": 0.143}, {"formula": "Zr", "share_of_atoms": 0.143}], "energy_above_that_mixture_meV_per_atom": 90}, "notes_on_the_results": {"notes": ["The magnetic order is undecided, since the lowest states are too close to rank with confidence. DFT often gives a metal weak moments that the real one lacks, so this one's may not be real."]}, "run_times": {"relaxation_and_ground_state": ["The learned potential PET-OMat, first guess at the structure, which DFT may not use (7 atoms): 11 s on 4 vCPUs (AMD EPYC).", "r²SCAN single point, 16 runs: from 7 s (7 atoms, 384 k-points, spin-polarised, light settings) to 53 s (14 atoms, 192 k-points, spin-polarised, light settings) on 4 vCPUs, summing to 6.8 min.", "r²SCAN single point, 14 runs (spin-polarised): from 7 s to 27 s (both of those: 14 atoms, 192 k-points, light settings) on 16 vCPUs, summing to 3.2 min.", "r²SCAN relaxation (7 atoms, 448 k-points, 6 steps): 30 s on 4 vCPUs (Intel Xeon).", "r²SCAN relaxation, 3 runs (7 atoms, 1,024 k-points): from 12 s (5 steps) to 32 s (spin-polarised, 5 steps) on 16 vCPUs, summing to 62 s.", "r²SCAN single point with band energies (7 atoms, 1,024 k-points, bands at 412 k-points, spin-polarised): 30 s on 16 vCPUs (Intel Xeon).", "Together these used 1.8 vCPU-hours."]}}